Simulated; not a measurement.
{"material": "ScB₁₂ on F-terminated diamond(001)", "family": "contacts to diamond", "design": {"semiconductor": "diamond", "face": "(001)", "contact": "ScB12", "termination": "F"}, "name": "ScB₁₂ on F-terminated diamond(001)", "semiconductor": "diamond", "semiconductor_face": "(001)", "contact": "ScB12", "contact_structure": "relaxed from COD 1511397", "contact_space_group": "Fm-3m", "spin": "none, so any magnetic order is left out", "terminating_element": "F", "segregated_element": null, "method": "Periodic cells of alternating semiconductor and contact, each with two interfaces and its own orientation of the contact, which takes the strain. The learned potential PET-MAD chose each cell's endings and arrangement. Our DFT code then relaxed all but the semiconductor's middle in r²SCAN (PAW, 480 eV). A barrier joins r²SCAN's Fermi level to the bulk's HSE06 band edges through the electrostatic potential in that middle, with spin–orbit coupling in the valence edge. It and the interface energy are means of the cell's two interfaces. The interface energy is against the bulk semiconductor and the strained contact, whose strain energy is the learned potential's, at the chemical potentials given, which are in the middle of any range that is left free, and against the pure element for any added atoms. That with no reservoir has each cell at the potentials that favour it least, of those that the two crystals allow. A relaxation has settled once its forces are under 0.12 eV/Å and the next step promises under 0.03 eV, or once they are under 0.35 eV/Å and two steps have gained under 0.03 eV.", "check_against_measurements": {"summary": "This method failed its comparison with measurements on such contacts. Against published hole barriers of 38 contacts on bare or terminated diamond, it was 0.62 eV off (root mean square), and 0.31 eV too high on average. The difference between two contacts or terminations was 0.66 eV off, which ties with the 0.67 eV of predicting none. Compounds and interface energies are unchecked. That comparison came before terminated faces were made to keep their order, and a rerun of most of those cases was no better. The calculated gap is 5.30 eV, against a measured 5.47 (as quoted by Baumann and Nemanich, Journal of Applied Physics 83, 2072, 1998). So these values are this method's, and aren't known to be a real contact's.", "properties": {}}, "notes": ["the interface energy includes the added atoms' binding, against their own gas or crystal, so it can be negative", "every interface is clean and at 0 K; the search lets the outer 3 to 4 Å of each crystal mix, which for a reactive metal can take up most or all of the contact, as that may be only 11 Å thick", "the search is short and can miss the lowest arrangement, and the barriers have no image lowering or band bending", "the k-mesh is shifted to leave out the zone's centre, so states at a band's very edge aren't sampled; a negative barrier means that the Fermi level lies in the band, and its size is rough", "VASP supplied the band edges' small steps from the k-mesh to the true extrema, and the spin–orbit shift", "each face has one terminating atom for each of its outer atoms, and the search favoured arrangements that keep that layer on it under the contact"], "caution": "Some of these results are doubtful; see the notes after them.", "electron_barrier_eV": 0.71, "hole_barrier_eV": 4.58, "hse06_band_gap_eV": 5.3, "interface_energy_J_per_m2": -1.99, "interface_energy_with_no_reservoir_J_per_m2": -1.67, "values_are": "means over the cells", "cells_without_a_result": 0, "barrier_standard_error_eV": 0.4, "barrier_standard_error_is": "from these cells' scatter", "chemical_potentials_against_the_elements_eV": {"C": 0.0, "Sc": -1.49, "B": -0.12}, "cells": [{"contact_face": "(110)", "contact_strains_percent": [2.1, -3.8], "area_angstrom2": 38.0, "formula": "C120B60F12Sc6", "electron_barrier_eV": 0.31, "hole_barrier_eV": 4.98, "interface_energy_J_per_m2": -1.71, "k_mesh": [6, 4, 1], "largest_force_eV_per_angstrom": 0.271, "relaxation_settled": false, "thickest_mixed_layer_angstrom": 0.0, "contact_atoms": 66, "contact_atoms_over_3.6_angstrom_from_the_semiconductors": 66, "structure_from_the_learned_potential": {"lattice_angstrom": [[5.035, 0.0, 0.0], [0.0, 7.553, 0.0], [-1.055, -1.308, 36.121]], "species": ["Sc", "B", "B", "B", "B", "B", "B", "B", "B", "B", "B", "B", "B", "B", "Sc", "F", "F", "F", "F", "F", "F", "C", "C", "C", "C", "C", "C", "C", "C", "C", "C", "C", "C", "C", "C", "C", "C", "C", "C", "C", "C", "C", "C", "C", "C", "C", "C", "C", "C", "C", "C", "C", "C", "C", "C", "C", "C", "C", "C", "C", "C", "C", "C", "C", "C", "C", "C", "C", "C", "C", "C", "C", "C", "C", "C", "C", "C", "C", "C", "C", "C", "C", "C", "C", "C", "C", "C", "C", "C", "C", "C", "C", "C", "C", "C", "C", "C", "C", "C", "C", "C", "C", "C", "C", "C", "C", "C", "C", "C", "C", "C", "C", "C", "C", "C", "C", "C", "C", "C", "C", "C", "C", "C", "C", "C", "C", "C", "C", "C", "C", "C", "C", "C", "C", "C", "C", "C", "C", "C", "C", "C", "F", "F", "F", "F", "F", "F", "B", "Sc", "B", "B", "B", "B", "B", "B", "B", "B", "B", "B", "B", "B", "Sc", "B", "B", "B", "B", "B", "B", "B", "B", "B", "B", "Sc", "B", "B", "B", "B", "B", "B", "B", "B", "B", "B", "B", "B", "Sc", "B", "B", "B", "B", "B", "B", "B", "B", "B", "B", "B", "B"], "cartesian_positions_angstrom": [[0.799, 3.816, -14.754], [2.656, 0.033, -14.491], [4.342, 0.034, -14.438], [3.146, 3.806, -13.998], [5.072, 6.112, -13.636], [1.787, 1.269, -13.594], [5.071, 1.509, -13.631], [1.786, -1.202, -13.592], [4.307, 4.68, -13.024], [5.585, 0.035, -12.984], [4.313, 2.948, -13.019], [2.652, 2.522, -12.876], [2.638, 5.084, -12.883], [3.202, 3.809, -11.993], [3.418, 0.022, -12.115], [1.249, 1.249, -10.098], [3.792, 1.262, -10.128], [3.815, 3.776, -10.085], [3.778, 6.299, -10.124], [1.264, 6.3, -10.104], [1.237, 3.782, -10.088], [3.319, 6.287, -8.796], [3.313, 3.776, -8.792], [1.709, 6.292, -8.811], [1.704, 1.255, -8.808], [1.704, 3.769, -8.809], [3.318, 1.256, -8.809], [3.706, 5.031, -8.021], [3.7, 7.549, -8.031], [3.696, 2.519, -8.025], [1.336, 2.511, -8.014], [1.333, 7.549, -8.021], [1.342, 5.03, -8.021], [5.042, 5.025, -7.203], [5.034, 7.547, -7.207], [-0.002, 2.512, -7.205], [2.514, 2.509, -7.03], [2.516, -0.004, -7.037], [2.517, 5.034, -7.031], [5.039, 1.254, -6.278], [5.034, 6.288, -6.278], [5.034, 3.769, -6.272], [2.52, 3.772, -6.175], [2.517, 1.251, -6.176], [2.522, 6.294, -6.176], [1.248, 6.288, -5.339], [1.246, 1.255, -5.333], [3.791, 6.292, -5.332], [1.246, 3.775, -5.331], [3.792, 1.256, -5.34], [3.789, 3.77, -5.33], [3.789, 5.032, -4.446], [3.79, 0.002, -4.449], [3.79, 2.51, -4.446], [1.247, 5.036, -4.445], [1.246, -0.006, -4.45], [1.246, 2.514, -4.447], [2.518, 0.0, -3.561], [2.518, 2.518, -3.561], [2.518, 5.036, -3.561], [0.0, 0.0, -3.561], [0.0, 2.518, -3.561], [0.0, 5.036, -3.561], [2.518, 1.259, -2.67], [2.518, 3.777, -2.67], [2.518, 6.294, -2.67], [0.0, 1.259, -2.67], [0.0, 3.777, -2.67], [5.036, 6.294, -2.67], [3.777, 6.294, -1.78], [3.777, 1.259, -1.78], [3.777, 3.777, -1.78], [1.259, 6.294, -1.78], [1.259, 1.259, -1.78], [1.259, 3.777, -1.78], [3.777, 7.553, -0.89], [3.777, 2.518, -0.89], [3.777, 5.036, -0.89], [1.259, 7.553, -0.89], [1.259, 2.518, -0.89], [1.259, 5.036, -0.89], [0.0, 5.036, 0.0], [0.0, 0.0, 0.0], [0.0, 2.518, 0.0], [2.518, 5.036, 0.0], [2.518, 0.0, 0.0], [2.518, 2.518, 0.0], [0.0, 6.294, 0.89], [0.0, 1.259, 0.89], [0.0, 3.777, 0.89], [2.518, 6.294, 0.89], [2.518, 1.259, 0.89], [2.518, 3.777, 0.89], [1.259, 3.777, 1.78], [1.259, 6.294, 1.78], [1.259, 1.259, 1.78], [3.777, 3.777, 1.78], [3.777, 6.294, 1.78], [3.777, 1.259, 1.78], [1.259, 5.036, 2.67], [1.259, 7.553, 2.67], [1.259, 2.518, 2.67], [3.777, 5.036, 2.67], [3.777, 7.553, 2.67], [3.777, 2.518, 2.67], [2.518, 2.518, 3.561], [2.518, 5.036, 3.561], [2.518, 0.0, 3.561], [5.036, 2.518, 3.561], [5.036, 5.036, 3.561], [5.036, 0.0, 3.561], [0.009, 6.294, 4.451], [0.008, 1.259, 4.45], [2.506, 6.295, 4.451], [2.509, 3.777, 4.448], [2.506, 1.258, 4.45], [0.011, 3.777, 4.449], [3.777, 6.293, 5.294], [3.776, 1.261, 5.294], [3.778, 3.773, 5.29], [1.256, 6.295, 5.393], [1.26, 3.774, 5.386], [1.256, 1.261, 5.39], [3.774, 7.554, 6.148], [3.77, 2.519, 6.15], [3.776, 5.032, 6.145], [1.254, 2.519, 6.316], [1.259, 5.032, 6.316], [1.259, 7.556, 6.318], [2.587, 2.52, 7.132], [4.958, 2.52, 7.136], [4.964, 7.553, 7.141], [2.594, 5.034, 7.126], [4.964, 5.035, 7.139], [2.593, 0.004, 7.131], [4.572, 1.262, 7.903], [4.552, 6.293, 7.885], [4.573, 3.777, 7.907], [2.963, 1.264, 7.92], [2.963, 3.776, 7.918], [2.948, 6.294, 7.915], [0.024, 6.302, 9.255], [2.521, 1.273, 9.21], [2.517, 3.768, 9.207], [2.477, 6.297, 9.187], [0.007, 1.267, 9.226], [5.052, 3.767, 9.227], [4.74, 6.294, 10.875], [4.839, 2.52, 11.176], [3.932, 5.259, 11.93], [3.914, -0.246, 11.953], [0.592, 7.217, 11.988], [2.072, 2.516, 12.002], [0.599, 5.367, 11.999], [3.173, 3.868, 12.612], [1.412, 1.062, 12.558], [3.151, 1.128, 12.678], [1.428, 3.974, 12.602], [4.67, 6.288, 13.078], [0.724, 2.508, 13.413], [4.047, 2.515, 13.392], [2.233, 6.232, 13.7], [3.266, 3.665, 14.508], [1.55, 1.133, 14.394], [4.576, 6.294, 14.702], [3.297, 1.386, 14.54], [1.503, 3.866, 14.438], [0.727, -0.07, 15.302], [4.038, 4.865, 15.512], [2.226, 2.513, 15.33], [0.695, 5.076, 15.334], [4.088, 0.187, 15.558], [4.85, 2.558, 16.236], [3.171, 6.289, 16.086], [1.503, 6.289, 16.302], [0.528, 0.118, 17.03], [3.879, 5.143, 17.246], [2.373, 2.509, 17.065], [0.584, 4.945, 17.086], [3.854, -0.148, 17.266], [3.086, 3.864, 18.046], [1.335, 1.357, 17.875], [4.93, 6.288, 18.066], [3.053, 1.13, 18.061], [1.359, 3.676, 17.897], [2.358, 6.248, 19.006], [0.619, 2.507, 18.984], [3.991, 2.502, 18.799], [3.208, 3.711, 19.795], [1.517, 1.097, 19.607], [4.799, 6.28, 19.802], [3.211, 1.295, 19.796], [1.504, 3.895, 19.636], [0.756, -0.076, 20.631], [4.043, 4.911, 20.664], [2.096, 2.496, 20.475], [0.75, 5.077, 20.641], [4.048, 0.097, 20.668]]}, "structure_relaxed_in_r2scan": {"lattice_angstrom": [[5.035, 0.0, 0.0], [0.0, 7.553, 0.0], [-1.091, -1.308, 37.243]], "species": ["Sc", "B", "B", "B", "B", "B", "B", "B", "B", "B", "B", "B", "B", "B", "Sc", "F", "F", "F", "F", "F", "F", "C", "C", "C", "C", "C", "C", "C", "C", "C", "C", "C", "C", "C", "C", "C", "C", "C", "C", "C", "C", "C", "C", "C", "C", "C", "C", "C", "C", "C", "C", "C", "C", "C", "C", "C", "C", "C", "C", "C", "C", "C", "C", "C", "C", "C", "C", "C", "C", "C", "C", "C", "C", "C", "C", "C", "C", "C", "C", "C", "C", "C", "C", "C", "C", "C", "C", "C", "C", "C", "C", "C", "C", "C", "C", "C", "C", "C", "C", "C", "C", "C", "C", "C", "C", "C", "C", "C", "C", "C", "C", "C", "C", "C", "C", "C", "C", "C", "C", "C", "C", "C", "C", "C", "C", "C", "C", "C", "C", "C", "C", "C", "C", "C", "C", "C", "C", "C", "C", "C", "C", "F", "F", "F", "F", "F", "F", "B", "Sc", "B", "B", "B", "B", "B", "B", "B", "B", "B", "B", "B", "B", "Sc", "B", "B", "B", "B", "B", "B", "B", "B", "B", "B", "Sc", "B", "B", "B", "B", "B", "B", "B", "B", "B", "B", "B", "B", "Sc", "B", "B", "B", "B", "B", "B", "B", "B", "B", "B", "B", "B"], "cartesian_positions_angstrom": [[0.727, 3.866, -15.341], [2.569, 0.027, -15.138], [4.245, 0.044, -15.055], [3.031, 3.792, -14.552], [5.002, 6.112, -14.319], [1.664, 1.232, -14.255], [4.973, 1.498, -14.243], [1.687, -1.127, -14.161], [4.246, 4.677, -13.632], [5.501, 0.034, -13.473], [4.252, 2.948, -13.604], [2.582, 2.437, -13.515], [2.585, 5.192, -13.455], [3.034, 3.812, -12.716], [3.333, 0.081, -12.785], [1.253, 1.258, -10.093], [3.769, 1.254, -10.113], [3.81, 3.776, -10.083], [3.771, 6.3, -10.111], [1.252, 6.294, -10.092], [1.254, 3.778, -10.088], [3.322, 6.293, -8.828], [3.334, 3.775, -8.826], [1.703, 6.292, -8.822], [1.704, 1.26, -8.822], [1.709, 3.777, -8.826], [3.322, 1.258, -8.827], [3.696, 5.035, -8.021], [3.696, 7.552, -8.025], [3.698, 2.516, -8.021], [1.337, 2.519, -8.017], [1.336, 7.553, -8.017], [1.336, 5.034, -8.017], [5.032, 5.036, -7.208], [5.034, 7.553, -7.209], [-0.001, 2.516, -7.207], [2.518, 2.516, -7.033], [2.517, -0.0, -7.033], [2.517, 5.036, -7.033], [5.036, 1.258, -6.281], [5.036, 6.294, -6.282], [5.033, 3.776, -6.281], [2.519, 3.776, -6.18], [2.516, 1.258, -6.18], [2.517, 6.294, -6.18], [1.246, 6.296, -5.339], [1.246, 1.258, -5.339], [3.788, 6.294, -5.341], [1.246, 3.776, -5.341], [3.788, 1.258, -5.341], [3.788, 3.776, -5.338], [3.79, 5.036, -4.451], [3.79, 0.0, -4.451], [3.79, 2.516, -4.45], [1.246, 5.036, -4.452], [1.246, 0.0, -4.449], [1.246, 2.518, -4.451], [2.518, 0.0, -3.561], [2.518, 2.518, -3.561], [2.518, 5.036, -3.561], [0.0, 0.0, -3.561], [0.0, 2.518, -3.561], [0.0, 5.036, -3.561], [2.518, 1.259, -2.67], [2.518, 3.777, -2.67], [2.518, 6.294, -2.67], [0.0, 1.259, -2.67], [0.0, 3.777, -2.67], [5.036, 6.294, -2.67], [3.777, 6.294, -1.78], [3.777, 1.259, -1.78], [3.777, 3.777, -1.78], [1.259, 6.294, -1.78], [1.259, 1.259, -1.78], [1.259, 3.777, -1.78], [3.777, 7.553, -0.89], [3.777, 2.518, -0.89], [3.777, 5.036, -0.89], [1.259, 7.553, -0.89], [1.259, 2.518, -0.89], [1.259, 5.036, -0.89], [0.0, 5.036, 0.0], [0.0, 0.0, 0.0], [0.0, 2.518, 0.0], [2.518, 5.036, 0.0], [2.518, 0.0, 0.0], [2.518, 2.518, 0.0], [0.0, 6.294, 0.89], [0.0, 1.259, 0.89], [0.0, 3.777, 0.89], [2.518, 6.294, 0.89], [2.518, 1.259, 0.89], [2.518, 3.777, 0.89], [1.259, 3.777, 1.78], [1.259, 6.294, 1.78], [1.259, 1.259, 1.78], [3.777, 3.777, 1.78], [3.777, 6.294, 1.78], [3.777, 1.259, 1.78], [1.259, 5.036, 2.67], [1.259, 7.553, 2.67], [1.259, 2.518, 2.67], [3.777, 5.036, 2.67], [3.777, 7.553, 2.67], [3.777, 2.518, 2.67], [2.518, 2.518, 3.561], [2.518, 5.036, 3.561], [2.518, 0.0, 3.561], [5.036, 2.518, 3.561], [5.036, 5.036, 3.561], [5.036, 0.0, 3.561], [0.012, 6.294, 4.449], [0.012, 1.259, 4.45], [2.508, 6.294, 4.454], [2.51, 3.776, 4.452], [2.51, 1.259, 4.452], [0.012, 3.776, 4.45], [3.781, 6.294, 5.293], [3.779, 1.26, 5.293], [3.78, 3.776, 5.294], [1.256, 6.295, 5.393], [1.259, 3.777, 5.392], [1.26, 1.259, 5.392], [3.779, 7.555, 6.147], [3.782, 2.517, 6.149], [3.779, 5.034, 6.147], [1.262, 2.518, 6.318], [1.262, 5.035, 6.318], [1.262, 7.554, 6.317], [2.598, 2.518, 7.127], [4.963, 2.518, 7.138], [4.961, 7.554, 7.132], [2.598, 5.036, 7.128], [4.961, 5.036, 7.132], [2.598, 0.0, 7.129], [4.582, 1.26, 7.935], [4.594, 6.295, 7.929], [4.582, 3.776, 7.936], [2.964, 1.258, 7.931], [2.964, 3.779, 7.931], [2.97, 6.295, 7.937], [0.039, 6.294, 9.176], [2.51, 1.261, 9.199], [2.507, 3.773, 9.197], [2.529, 6.298, 9.201], [-0.008, 1.262, 9.228], [5.028, 3.771, 9.227], [4.459, 6.29, 11.669], [4.758, 2.483, 11.703], [4.005, 4.915, 12.401], [4.013, 0.118, 12.452], [0.645, 7.152, 12.548], [1.877, 2.518, 12.414], [0.636, 5.427, 12.579], [3.108, 3.674, 13.098], [1.361, 1.052, 13.186], [3.089, 1.325, 13.18], [1.39, 3.992, 13.265], [4.452, 6.312, 13.496], [0.625, 2.507, 13.988], [3.987, 2.521, 14.077], [2.155, 6.244, 14.304], [3.047, 3.725, 14.982], [1.42, 1.137, 14.97], [4.524, 6.302, 15.16], [3.157, 1.355, 15.076], [1.304, 3.848, 15.04], [0.613, -0.048, 15.849], [3.805, 4.926, 15.89], [2.07, 2.514, 15.89], [0.494, 5.006, 15.972], [3.951, 0.17, 16.044], [4.718, 2.547, 16.716], [3.08, 6.282, 16.72], [1.42, 6.297, 16.772], [0.441, 0.03, 17.598], [3.95, 4.919, 17.612], [2.109, 2.512, 17.611], [0.641, 5.115, 17.75], [3.752, -0.008, 17.755], [3.163, 3.676, 18.435], [1.237, 1.25, 18.427], [4.622, 6.28, 18.573], [2.959, 1.207, 18.596], [1.435, 3.871, 18.568], [2.203, 6.241, 19.433], [0.573, 2.511, 19.476], [3.949, 2.498, 19.411], [3.021, 3.779, 20.216], [1.452, 1.062, 20.131], [4.573, 6.281, 20.296], [3.144, 1.301, 20.341], [1.295, 3.875, 20.289], [0.654, -0.131, 21.095], [3.829, 4.938, 21.148], [1.992, 2.492, 21.021], [0.539, 5.083, 21.192], [3.954, 0.117, 21.221]]}}, {"contact_face": "(100)", "contact_strains_percent": [-3.8, -3.8], "area_angstrom2": 25.4, "formula": "C84B40F8Sc4", "electron_barrier_eV": 1.11, "hole_barrier_eV": 4.18, "interface_energy_J_per_m2": -2.26, "k_mesh": [6, 6, 1], "largest_force_eV_per_angstrom": 0.32, "relaxation_settled": true, "thickest_mixed_layer_angstrom": 0.0, "contact_atoms": 44, "contact_atoms_over_3.6_angstrom_from_the_semiconductors": 44, "structure_from_the_learned_potential": {"lattice_angstrom": [[5.035, 0.0, 0.0], [0.0, 5.035, 0.0], [-0.351, -2.493, 37.842]], "species": ["B", "B", "B", "B", "B", "B", "B", "B", "Sc", "B", "B", "B", "B", "F", "F", "F", "F", "C", "C", "C", "C", "C", "C", "C", "C", "C", "C", "C", "C", "C", "C", "C", "C", "C", "C", "C", "C", "C", "C", "C", "C", "C", "C", "C", "C", "C", "C", "C", "C", "C", "C", "C", "C", "C", "C", "C", "C", "C", "C", "C", "C", "C", "C", "C", "C", "C", "C", "C", "C", "C", "C", "C", "C", "C", "C", "C", "C", "C", "C", "C", "C", "C", "C", "C", "C", "C", "C", "C", "C", "C", "C", "C", "C", "C", "C", "C", "C", "C", "C", "C", "C", "F", "F", "F", "F", "B", "B", "B", "B", "Sc", "B", "B", "B", "B", "B", "B", "B", "B", "B", "B", "B", "B", "Sc", "B", "B", "B", "B", "B", "B", "B", "B", "B", "B", "B", "B", "Sc"], "cartesian_positions_angstrom": [[3.1, 1.502, -15.819], [4.956, 3.362, -15.7], [4.824, 1.651, -15.689], [3.25, 3.223, -15.667], [2.292, 0.696, -14.601], [0.655, 4.098, -14.374], [0.587, 0.859, -14.412], [2.459, 4.027, -14.389], [4.051, 2.452, -13.452], [1.613, 3.113, -13.285], [4.728, 5.076, -13.273], [3.012, 0.126, -13.113], [1.701, 1.402, -13.112], [3.765, 3.776, -10.083], [3.766, 1.267, -10.086], [1.258, 3.771, -10.096], [1.268, 1.254, -10.08], [4.229, 3.775, -8.81], [0.81, 3.776, -8.813], [4.228, 1.254, -8.812], [0.816, 1.255, -8.811], [3.855, 2.516, -8.021], [3.861, 5.035, -8.013], [1.176, 2.516, -8.02], [1.182, 5.031, -8.014], [2.514, 2.511, -7.212], [2.519, -0.002, -7.21], [5.036, 2.518, -7.038], [0.004, 5.034, -7.033], [2.519, 3.774, -6.283], [2.516, 1.256, -6.285], [5.035, 3.773, -6.18], [5.039, 1.26, -6.181], [3.764, 3.776, -5.343], [1.274, 3.778, -5.34], [3.761, 1.259, -5.34], [1.276, 1.255, -5.34], [3.764, 2.52, -4.451], [1.272, 5.036, -4.448], [1.272, 2.515, -4.451], [3.764, 5.032, -4.45], [2.518, 2.518, -3.561], [2.518, 0.0, -3.561], [0.0, 2.518, -3.561], [0.0, 0.0, -3.561], [2.518, 3.777, -2.67], [2.518, 1.259, -2.67], [0.0, 3.777, -2.67], [0.0, 1.259, -2.67], [3.777, 1.259, -1.78], [3.777, 3.777, -1.78], [1.259, 1.259, -1.78], [1.259, 3.777, -1.78], [3.777, 2.518, -0.89], [3.777, 5.036, -0.89], [1.259, 2.518, -0.89], [1.259, 5.036, -0.89], [0.0, 0.0, 0.0], [0.0, 2.518, 0.0], [2.518, 0.0, 0.0], [2.518, 2.518, 0.0], [0.0, 1.259, 0.89], [0.0, 3.777, 0.89], [2.518, 1.259, 0.89], [2.518, 3.777, 0.89], [1.259, 3.777, 1.78], [1.259, 1.259, 1.78], [3.777, 3.777, 1.78], [3.777, 1.259, 1.78], [1.259, 0.0, 2.67], [1.259, 2.518, 2.67], [3.777, 0.0, 2.67], [3.777, 2.518, 2.67], [2.518, 2.518, 3.561], [2.518, 0.0, 3.561], [5.036, 2.518, 3.561], [5.036, 0.0, 3.561], [2.519, 3.789, 4.448], [2.52, 1.246, 4.449], [5.037, 3.789, 4.447], [0.001, 1.247, 4.448], [1.259, 3.789, 5.338], [1.259, 1.242, 5.338], [3.778, 3.791, 5.334], [3.778, 1.246, 5.338], [1.257, 2.516, 6.182], [3.779, 2.52, 6.175], [1.26, -0.002, 6.284], [3.776, 5.035, 6.28], [-0.003, 2.517, 7.037], [2.521, 2.521, 7.031], [-0.0, -0.0, 7.21], [2.518, 0.001, 7.207], [0.002, 3.695, 8.02], [0.003, 1.343, 8.016], [2.521, 3.696, 8.016], [2.522, 1.343, 8.014], [1.265, 3.326, 8.815], [1.262, 1.71, 8.812], [3.78, 1.71, 8.814], [3.778, 3.33, 8.818], [3.791, 1.237, 10.084], [3.79, 3.79, 10.097], [1.257, 1.256, 10.088], [1.262, 3.786, 10.089], [3.535, 1.425, 13.09], [2.221, 0.155, 13.096], [0.506, 0.066, 13.259], [3.626, 3.133, 13.275], [1.189, 2.478, 13.436], [2.776, 4.056, 14.372], [4.646, 0.89, 14.394], [4.579, 4.125, 14.357], [2.94, 0.727, 14.583], [0.412, 1.68, 15.673], [1.988, 3.255, 15.654], [0.28, 3.392, 15.683], [2.136, 1.532, 15.806], [1.17, 0.766, 17.003], [4.562, 2.549, 16.992], [2.893, 2.519, 17.001], [1.145, 4.135, 16.99], [3.714, -0.047, 16.865], [2.177, 3.472, 18.228], [0.187, 1.485, 18.207], [0.51, 3.156, 18.416], [1.882, 1.783, 18.392], [3.004, 4.3, 19.433], [4.374, 0.638, 19.411], [4.696, 4.001, 19.618], [2.707, 0.952, 19.598], [3.712, 3.281, 20.824], [1.991, -0.002, 20.828], [0.322, 0.024, 20.834], [3.734, 1.615, 20.839], [1.167, 2.468, 20.954]]}, "structure_relaxed_in_r2scan": {"lattice_angstrom": [[5.035, 0.0, 0.0], [0.0, 5.035, 0.0], [-0.43, -2.499, 38.324]], "species": ["B", "B", "B", "B", "B", "B", "B", "B", "Sc", "B", "B", "B", "B", "F", "F", "F", "F", "C", "C", "C", "C", "C", "C", "C", "C", "C", "C", "C", "C", "C", "C", "C", "C", "C", "C", "C", "C", "C", "C", "C", "C", "C", "C", "C", "C", "C", "C", "C", "C", "C", "C", "C", "C", "C", "C", "C", "C", "C", "C", "C", "C", "C", "C", "C", "C", "C", "C", "C", "C", "C", "C", "C", "C", "C", "C", "C", "C", "C", "C", "C", "C", "C", "C", "C", "C", "C", "C", "C", "C", "C", "C", "C", "C", "C", "C", "C", "C", "C", "C", "C", "C", "F", "F", "F", "F", "B", "B", "B", "B", "Sc", "B", "B", "B", "B", "B", "B", "B", "B", "B", "B", "B", "B", "Sc", "B", "B", "B", "B", "B", "B", "B", "B", "B", "B", "B", "B", "Sc"], "cartesian_positions_angstrom": [[3.15, 1.498, -16.117], [4.995, 3.343, -15.982], [4.888, 1.627, -15.967], [3.283, 3.233, -15.958], [2.323, 0.67, -14.912], [0.669, 4.052, -14.628], [0.636, 0.838, -14.676], [2.492, 4.017, -14.668], [4.079, 2.426, -13.775], [1.639, 3.032, -13.651], [4.688, 5.028, -13.648], [3.034, 0.143, -13.402], [1.792, 1.381, -13.402], [3.778, 3.779, -10.093], [3.78, 1.26, -10.097], [1.282, 3.786, -10.103], [1.27, 1.248, -10.098], [4.234, 3.779, -8.823], [0.822, 3.777, -8.835], [4.231, 1.26, -8.826], [0.817, 1.258, -8.829], [3.856, 2.519, -8.023], [3.856, 5.037, -8.022], [1.18, 2.518, -8.021], [1.184, 5.035, -8.023], [2.519, 2.514, -7.213], [2.52, 0.001, -7.209], [5.035, 2.519, -7.036], [0.003, 5.034, -7.036], [2.516, 3.774, -6.285], [2.516, 1.259, -6.28], [5.039, 3.776, -6.18], [5.034, 1.259, -6.181], [3.765, 3.777, -5.344], [1.273, 3.777, -5.338], [3.764, 1.258, -5.339], [1.269, 1.258, -5.339], [3.763, 2.519, -4.453], [1.272, 5.036, -4.45], [1.272, 2.517, -4.451], [3.763, 5.034, -4.452], [2.518, 2.518, -3.561], [2.518, 0.0, -3.561], [0.0, 2.518, -3.561], [0.0, 0.0, -3.561], [2.518, 3.777, -2.67], [2.518, 1.259, -2.67], [0.0, 3.777, -2.67], [0.0, 1.259, -2.67], [3.777, 1.259, -1.78], [3.777, 3.777, -1.78], [1.259, 1.259, -1.78], [1.259, 3.777, -1.78], [3.777, 2.518, -0.89], [3.777, 5.036, -0.89], [1.259, 2.518, -0.89], [1.259, 5.036, -0.89], [0.0, 0.0, 0.0], [0.0, 2.518, 0.0], [2.518, 0.0, 0.0], [2.518, 2.518, 0.0], [0.0, 1.259, 0.89], [0.0, 3.777, 0.89], [2.518, 1.259, 0.89], [2.518, 3.777, 0.89], [1.259, 3.777, 1.78], [1.259, 1.259, 1.78], [3.777, 3.777, 1.78], [3.777, 1.259, 1.78], [1.259, 0.0, 2.67], [1.259, 2.518, 2.67], [3.777, 0.0, 2.67], [3.777, 2.518, 2.67], [2.518, 2.518, 3.561], [2.518, 0.0, 3.561], [5.036, 2.518, 3.561], [5.036, 0.0, 3.561], [2.514, 3.79, 4.452], [2.514, 1.246, 4.452], [5.031, 3.789, 4.451], [-0.006, 1.246, 4.452], [1.254, 3.787, 5.339], [1.254, 1.242, 5.339], [3.773, 3.791, 5.341], [3.772, 1.244, 5.342], [1.262, 2.515, 6.179], [3.778, 2.518, 6.179], [1.253, -0.004, 6.282], [3.769, 5.034, 6.286], [0.002, 2.52, 7.033], [2.52, 2.519, 7.036], [-0.005, 0.003, 7.21], [2.509, 0.004, 7.212], [0.007, 3.7, 8.019], [0.005, 1.339, 8.019], [2.524, 3.702, 8.021], [2.526, 1.339, 8.023], [1.265, 3.331, 8.824], [1.264, 1.71, 8.822], [3.785, 1.713, 8.825], [3.784, 3.336, 8.827], [3.787, 1.254, 10.091], [3.785, 3.784, 10.098], [1.264, 1.252, 10.09], [1.264, 3.786, 10.094], [3.487, 1.397, 13.32], [2.241, 0.163, 13.32], [0.587, 0.013, 13.561], [3.639, 3.047, 13.569], [1.197, 2.443, 13.688], [2.782, 4.033, 14.581], [4.642, 0.856, 14.594], [4.606, 4.072, 14.545], [2.956, 0.684, 14.83], [0.391, 1.646, 15.882], [1.992, 3.247, 15.871], [0.281, 3.362, 15.898], [2.129, 1.514, 16.032], [1.14, 0.742, 17.212], [4.546, 2.521, 17.19], [2.891, 2.519, 17.214], [1.139, 4.123, 17.193], [3.697, -0.053, 17.208], [2.144, 3.444, 18.459], [0.19, 1.492, 18.438], [0.474, 3.165, 18.612], [1.881, 1.758, 18.575], [2.966, 4.276, 19.664], [4.373, 0.647, 19.626], [4.657, 4.01, 19.799], [2.703, 0.927, 19.78], [3.709, 3.261, 21.027], [1.955, 0.002, 21.024], [0.3, 0.004, 21.048], [3.71, 1.606, 21.044], [1.151, 2.466, 21.031]]}}], "notes_on_the_results": {"notes": ["the relaxation of cell 1 stopped before it had settled, so those values aren't a fully relaxed interface's", "at electron barriers under 0.36 eV the Fermi level is inside r²SCAN's own conduction band, whose electrons may hold the barrier up", "the search could add or remove atoms at the chemical potentials given, as if from a reservoir, and the interface energy includes what that gained; had the two crystals been their only source, with pure elements left over, the same cells would give −1.67 J/m², or less if those elements reacted in turn"]}, "run_times": ["structure search with the learned potential PET-MAD, 2 runs (136 to 198 atoms): 712 to 1,622 s each on 16 vCPUs (AMD EPYC).", "r²SCAN relaxation in our DFT code, 2 runs (136 to 198 atoms): 741 to 1,463 s each on 16 vCPUs (Intel Xeon).", "r²SCAN single point in our DFT code, 2 runs (136 to 198 atoms): 1,027 to 1,131 s each on 16 vCPUs (Intel Xeon)."]}